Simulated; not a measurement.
{"formula": "Na3Ce2SmS6", "space_group": "C2/m", "property": "effective masses", "method": {"name": "r²SCAN without spin–orbit coupling or phonons, as the bare bands' conductivity masses, averaged over each edge's carriers at 300 K", "program": "Our DFT code and BoltzTraP2 26.3.1", "known_error": "We have no test on magnets or on bands as narrow as its holes', whose masses depend strongly on the functional, and whose real carriers often hop as small polarons."}, "notes": ["A carrier's mass is the harmonic mean over directions.", "The distance to the next band is the least at one k-point, among the states within 0.1 eV of the edge.", "A density-of-states mass is that of one band with both spins which would hold as many carriers.", "Real 4f levels, which are left out, can lie within the gap, and then take the place of a band edge.", "The moments are held in their order, which a real crystal may have lost at 300 K. Another order, even of nearly the same energy, can halve or double a heavy mass.", "Values are capped at 50 mₑ. A heavier mass is only rough, and the interpolation's noise can make it far too light.", "Coordinates of k are in the reciprocal axes of the conventional cell.", "The remaining notes are on the crystal's structure and ground state.", "Sm is calculated as trivalent, with its 4f electrons held in the core, so their moment and levels are left out. Its PAW file is pslibrary's, regenerated with an added f projector that was set by agreement with VASP.", "r²SCAN leaves the 4f electron of trivalent Ce at the Fermi level, which can make an insulator a metal. A partly filled 4f shell has several states in r²SCAN, and a calculation can end in one that is up to 0.1 eV per atom above the lowest. Sm's empty 4f level may really lie below the conduction band, and narrow the gap.", "Beside the open 4f shell of trivalent Ce, Eu or Yb, the gap in r²SCAN usually opens at the 4f levels, and was 4 to 8 times too narrow in our tests on five oxides.", "r²SCAN can choose the wrong magnetic order, or give one to a crystal that really has none."], "caution": "Some of these results are doubtful; see the notes after them.", "structure": {"cell": {"a": 7.161, "b": 12.404, "c": 7.039, "beta": 109.82}, "sites": [["Na", "2a", 0, 0, 0], ["Na", "4g", 0, 0.3337, 0], ["Ce", "4h", 0, 0.1667, 0.5], ["Sm", "2d", 0, 0.5, 0.5], ["S", "4i", 0.2492, 0, 0.7336], ["S", "8j", 0.2424, 0.3356, 0.7344]], "relaxed_in": "r²SCAN", "starting_structure": "a calculated one from the Alexandria database"}, "values": {"electron_mass_mₑ": 1.6, "electron_masses_by_direction_mₑ": {"normal to the ab plane": 1.3, "along b": 1.8, "along a": 1.8}, "electron_density_of_states_mass_mₑ": 1.7, "effective_density_of_conduction_states_at_300_K_per_cm3": 5.5e+19, "conduction_bottom_at": "zone-boundary point k = (0, 1, 0)", "distance_to_the_next_conduction_band_of_its_spin_eV": 0.04, "distance_to_the_conduction_bottom_of_the_other_spin_eV": 0.13, "hole_mass_mₑ": 47, "hole_masses_by_direction_mₑ": {"along a": 32, "along b": 32, "normal to the ab plane": "over 50"}, "hole_density_of_states_mass_mₑ": 14, "effective_density_of_valence_states_at_300_K_per_cm3": 1.4e+21, "valence_top_at": "Γ", "distance_to_the_next_valence_band_of_its_spin_eV": 0.0, "distance_to_the_valence_top_of_the_other_spin_eV": 2.03}, "ground_state": {"method": "r²SCAN", "program": "our DFT code", "energy_above_hull_meV_per_atom": 1, "magnetic_order_without_the_4f_moments_of_Sm": "ferromagnetic", "kind_of_order_is_decided_in_this_method": false}, "notes_on_the_results": {"notes": ["Holes, whose edge lies at Γ: 31.8 mₑ along a, 31.9 along b and 660 normal to the ab plane, with a harmonic mean of 46.6. Their density-of-states mass, that of one band with both spins which would hold as many carriers as all their valleys do, is 14.3 mₑ. At the edge's own wavevector, the next band of its spin lies 0.10 eV lower. Among the states within 0.1 eV of the edge, that vertical distance falls to zero. The other spin's edge lies about 2.03 eV lower.", "HSE06 puts the valence top at zone-boundary point k = (0, 0, 0.5), so the holes' masses may differ from these.", "The gap of these bands, 0.76 eV, is well under HSE06's, 2.86, so their edges may be other states than the real ones, or have other shapes.", "The conduction band may be cerium's 4f, which r²SCAN misplaces.", "The remaining notes are on the crystal's structure and ground state.", "The magnetic order is undecided, since the lowest states are too close to rank with confidence.", "The gap depends on the order: in r²SCAN and on the same k-points, another state, with opposed spins and no net moment, has a gap that is 0.11 eV wider."]}, "run_times": {"this_property": ["Our DFT code, r²SCAN single point with band energies, 6 runs (12 atoms, 135 k-points, spin-polarised): from 43 s (bands at 1 k-point) to 1.7 min (bands at 320 k-points) on 16 vCPUs, summing to 7.5 min.", "BoltzTraP2, band interpolation and Boltzmann transport (12 atoms, 12 bands, 557 irreducible k-points): 8 s on 4 vCPUs (AMD EPYC).", "Together these used 2.0 vCPU-hours."]}}